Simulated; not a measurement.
{"formula": "Sn3O4", "space_group": "P4_2/mbc", "property": "point defect", "of": {"defect": "S on O's site", "site": ["O", "8h", 0.1002, 0.6246, 0]}, "method": {"name": "r²SCAN supercell at one k-point, searched from several starting structures in PBEsol, corrected for its size, and set against HSE06's band edges", "program": "VASP 6.6.1, with our DFT code for the band edges and the permittivity, and pydefect 0.10.1 for the correction"}, "notes": ["O₂ is taken as no richer than at 1000 K and 1 bar, and all else is at 0 K.", "An electron that might trap itself beside it wasn't sought. Only the nearest neighbours are listed, so longer bonds may be left out.", "The remaining notes are on the crystal's structure and ground state.", "The gap in r²SCAN is typically 20 to 30% too narrow, by our tests."], "caution": "Some of these results are doubtful; see the notes after them.", "structure": {"cell": {"a": 8.678, "c": 6.222}, "sites": [["Sn", "4d", 0, 0.5, 0.25], ["Sn", "8h", 0.1482, 0.1657, 0], ["O", "8g", 0.3314, 0.8314, 0.25], ["O", "8h", 0.1002, 0.6246, 0]], "relaxed_in": "r²SCAN", "starting_structure": "a guess, made by putting other elements into another crystal's structure, and relaxing or resizing it with learned potentials"}, "values": {"host_band_gap_eV": 2.35, "stable_charges": [0], "transition_levels": [], "formation_energy_with_fermi_level_at_valence_band_top_eV": {"0": 1.05}, "formation_energy_with_fermi_level_in_mid_gap_eV": 1.05, "growth_for_these_energies": {"favours_the_defect": "most", "chemical_potentials_from_elements_at_0_K_eV": {"S": -0.97, "O": -2.8}, "in_equilibrium_with": ["the phases into which the crystal would decompose, in its place", "elemental Sn", "solid SnO₂ from the Materials Project", "solid SnS from the Materials Project"]}}, "ground_state": {"method": "r²SCAN", "program": "our DFT code", "energy_above_hull_meV_per_atom": 38, "magnetic_order": "none"}, "notes_on_the_results": {"notes": ["Charges from +2 to −2 were calculated, in a supercell of 56 atoms whose images lie 10.7 Å apart. There, at one mean-value k-point, away from Γ, VASP relaxed 16 defect structures with PBEsol, and then, with r²SCAN, the best at each charge that the defect held. A relaxation stops, often at its first step in the second functional, once it is predicted to gain under 4 meV more in the first or 8 meV in the second, and that gain is counted. One that runs out of steps may have up to 50 meV left. The size correction (after Kumagai and Oba) uses a static permittivity of 11.0 to 14.0 by axis. Of two sites it is on the one that is lowest at a charge of 0, by 0.01 eV in PBEsol. Its other charges were started only there, and on another site its levels may differ.", "Aligned by the mean electrostatic potential, HSE06's valence-band top lies 0.31 eV below r²SCAN's, and its conduction-band bottom 0.21 eV above r²SCAN's, whose gap is 1.84 eV with the supercell's settings. These values leave out spin–orbit coupling, which hardly changes the ground state's gap. Unless it is said below, a deep level stays put while those edges move, so its depth changes by that edge's shift.", "No negative state was found to be stable in the gap (though the crossing (0/−2) lies only 0.32 eV inside the conduction band).", "At a charge of 0, it has 4 Sn at 2.45 to 2.82 Å and 2 O at 2.98 Å, where O had 4 Sn at 2.08 to 2.82 Å and 2 O at 3.11 Å, and lies 0.4 Å off the site. At a charge of +1 the defect has the localised hole. 26% of its orbital is on one Sn, with 23% on another Sn and 7% on one S, up to 5.3 Å away. The first Sn's 3 bonds to O, of 2.11 to 2.21 Å, shorten by between 0.05 and 0.08 Å.", "These energies put the crystal 38 meV per atom above its competing phases of other formulas, so it is taken as level with them, which narrows the chemical potentials' range or fixes them.", "The following capture's numbers are only for information, and aren't settled, since the energy of one of its two charges isn't. At a charge of +1 the defect can capture an electron from the conduction-band bottom, which frees 2.01 eV. The atoms then move, by 2.8 amu^½ Å in mass-weighted distance, and give 0.48 eV to phonons, so the emission peaks at 1.54 eV. Of that relaxation, 0.20 eV is the correction for the cell's size, mostly for the ions' polarisation beyond it. The motion and its forces are only those within the cell. By the forces that set off that motion, the phonons' mean energy is 55 meV, and so the Huang–Rhys factor is 8.6. That makes the band 0.38 eV wide at half its height in the cold, and 0.43 eV at 300 K. The two states' parabolas cross 1.2 eV up, which is the classical barrier to capture without light. Any error in HSE06's gap passes into these energies.", "A hole traps itself beside it by 0.34 eV, and in the perfect crystal by perhaps 0.19 eV, so the defect hardly binds it, and the energy and levels at a charge of +1 aren't counted.", "These numbers aren't settled, and are only for information. With the Fermi level at the valence-band top, the formation energy came out at 0.71 eV at a charge of +1 and 6.40 eV at −2. A localised carrier's energy is from an orbital of the distorted cell without it, and moves with its band edge from r²SCAN to HSE06. Counted from the valence-band top, the runs put the level (+1/0) at 0.34 eV."], "on_the_method": {"known_error": "This sort of defect wasn't checked systematically, but donors' levels deeper than 0.1 eV were 0.4 eV from measured ones on average, and anion vacancies' 0.6 eV; formation energies were 0.5 eV off for Schottky and Frenkel pairs, nearly all in halides, and a like calculation of neutral oxygen vacancies was 0.8 eV off."}}, "run_times": {"this_property": ["Our DFT code, r²SCAN single point (28 atoms, 24 k-points): 18 s on 4 vCPUs (AMD EPYC).", "Our DFT code, HSE06 single point with band energies (28 atoms, 36 k-points, bands at 1 k-point): 2.6 min on 16 vCPUs (AMD EPYC).", "Our DFT code, r²SCAN single point with band energies (28 atoms, 54 k-points, bands at 4 k-points): 30 s on 4 vCPUs (AMD EPYC).", "Our DFT code, r²SCAN DFPT Γ-point phonons, permittivity and Born charges with their ground state (28 atoms, 45 k-points, further k-points of its own for the field's response): 2.0 min on 16 vCPUs (AMD EPYC).", "pydefect, finite-size charge corrections, 20 runs: 2 to 3 s each on 4 vCPUs, summing to 48 s.", "Its runs, timed or not, include those on the perfect crystal, and any on an element, but not those behind its hull of competing phases."]}}